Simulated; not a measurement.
{"formula": "Mg2SnO4", "space_group": "Fd-3m", "property": "Seebeck coefficient against doping and temperature", "of": {"carriers": "electrons"}, "method": {"name": "Boltzmann equation at a constant relaxation time, on HSE06's bands with spin–orbit coupling, as our own script fitted them to its levels and r²SCAN's", "program": "The DFT code and BoltzTraP2 26.3.1", "known_error": "In our only tests with gaps over 1 eV in r²SCAN, on three oxides and TiCoSb, whose gaps reach 2.2 eV, it fell short of all 14 measured coefficients, typically by a third."}, "notes": ["BoltzTraP2 interpolated the bands from 63 k-points that symmetry leaves distinct, and misses further points near the edges by about 2 meV.", "Each mass is that of one parabolic band with as many electrons and the same conductivity or Seebeck coefficient.", "While one sign of carrier conducts, the coefficient depends on how the relaxation time changes with energy, and not on its length. The second set of values has scattering in proportion to the density of states, which in doped crystals missed measurements by more, nearly always falling short, and sometimes had the wrong sign.", "The highest power factor is sought among the dopings of 10¹⁷ to 10²¹ per cm³ that give the coefficient the carriers' own sign, and leave the Fermi level within 0.5 eV of the gap.", "Doping only moves the Fermi level in the static crystal's bands, which is crude at 10²¹ per cm³. Phonon drag and polarons are left out, and whether the crystal can be so doped or so heated isn't calculated.", "The remaining notes are on the crystal's structure and ground state.", "The gap in r²SCAN is typically 20 to 30% too narrow, by our tests."], "caution": "Some of these results are doubtful; see the notes after them.", "values": {"net_doping_per_cm3": [1e+18, 1e+19, 1e+20, 1e+21], "seebeck_coefficient_microvolt_per_K": {"300 K": [-348, -164, -46, null], "600 K": [-438, -245, -89, null], "900 K": [-492, -297, -125, null]}, "seebeck_coefficient_with_scattering_by_density_of_states_microvolt_per_K": {"300 K": [-298, -123, -26, null], "600 K": [-387, -197, -54, null], "900 K": [-439, -245, -81, null]}, "conductivity_over_relaxation_time_1e18_per_ohm_m_s": {"300 K": [0.086, 0.84, 7.6, null], "600 K": [0.082, 0.81, 7.5, null], "900 K": [0.079, 0.78, 7.3, null]}, "fermi_level_above_the_conduction_band_bottom_eV": {"300 K": [-0.04, 0.04, 0.23, null], "600 K": [-0.13, 0.0, 0.22, null], "900 K": [-0.25, -0.06, 0.2, null]}, "conductivity_mass_in_electron_masses": {"300 K": [0.33, 0.33, 0.37, null], "600 K": [0.34, 0.35, 0.38, null], "900 K": [0.36, 0.36, 0.39, null]}, "seebeck_mass_in_electron_masses": {"300 K": [0.32, 0.32, 0.34, null], "600 K": [0.33, 0.33, 0.34, null], "900 K": [0.33, 0.33, 0.34, null]}, "highest_power_factor_over_relaxation_time_1e10_W_per_m_K2_s": {"300 K": 2.3, "600 K": 6.4, "900 K": 11}, "doping_at_that_power_factor_per_cm3": {"300 K": 2e+19, "600 K": 4e+19, "900 K": 9e+19}, "seebeck_coefficient_at_that_power_factor_microvolt_per_K": {"300 K": -130, "600 K": -135, "900 K": -135}, "gap_of_these_bands_eV": 3.76}, "structure": {"origin_choice": 2, "cell": {"a": 8.572}, "sites": [["Mg", "16c", 0, 0, 0], ["Sn", "8b", 0.375, 0.375, 0.375], ["O", "32e", 0.2424, 0.2424, 0.2424]], "relaxed_in": "r²SCAN", "starting_structure": "a calculated one from the Alexandria database"}, "ground_state": {"method": "r²SCAN", "program": "dft", "energy_above_hull_meV_per_atom": 37, "magnetic_order": "none"}, "notes_on_the_results": {"notes": ["The bands are r²SCAN's, corrected by a fit to HSE06's own levels at 34 k-points. Near the edges the fit misses a point that is left out of it by about 3 meV, on average.", "The bands have a gap of 3.76 eV, against a gap of 2.72 eV in r²SCAN with spin–orbit coupling.", "Within 0.3 eV of their bottom, the conduction bands have minima at Γ (one valley).", "A null Seebeck coefficient at one doping is where the Fermi level would lie over 0.5 eV beyond the gap, which wasn't calculated.", "The remaining notes are on the crystal's structure and ground state.", "The crystal lies 37 meV per atom above another structure of this formula, one from Alexandria in space group P4_122."]}, "run_times": {"this_property": ["r²SCAN+SOC single point with band energies, 2 runs (14 atoms, 4×4×4 k-mesh): 10 s (bands at 16 k-points) and 19 s (bands at 61 k-points) on 16 vCPUs (Intel Xeon).", "r²SCAN+SOC single point with band energies, 2 runs (14 atoms, 4×4×4 k-mesh): 15 s (bands at 4 k-points) and 23 s (bands at 10 k-points) on 4 vCPUs (Intel Xeon).", "Gaussian-process model of a hybrid's correction to the bands, 3 runs: 1 to 2 s each on 4 vCPUs (AMD EPYC), summing to 4 s.", "HSE06+SOC single point with band energies, 2 runs (14 atoms, 3×3×3 k-mesh, light settings): 92 s (bands at 18 k-points) and 93 s (bands at 12 k-points) on 16 vCPUs (Intel Xeon).", "BoltzTraP2, band interpolation and Boltzmann transport (14 atoms, 15 bands, 63 irreducible k-points): 5 s on 4 vCPUs (AMD EPYC).", "BoltzTraP2, band interpolation and search for valleys (14 atoms, 15 bands, 63 irreducible k-points): 2 s on 4 vCPUs (AMD EPYC).", "Together these used 60 vCPU-minutes."]}}